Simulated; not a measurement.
{"formula": "Gd2(C3H2O6)3·6H2O", "space_group": "R32", "property": "surface energy and band edges", "of": {"face": "(0 1 -1 5)", "terminations": ["H (out of H2O2), with H (out of CH2O2) at 0.20 Å, H (out of CH2O2) at 0.42 Å, O (out of H2O2) at 0.67 Å, HO (out of CHO2) at 1.23 Å, H (out of H2O2) at 1.47 Å, HO at 1.77 Å, 2 O (out of CHO2) at 1.93 Å, C (out of CHO2) at 2.38 Å, Gd at 2.77 Å, H (out of H2O2) at 2.90 Å, O at 3.03 Å, O (out of CHO2) at 3.15 Å, C at 3.36 Å, H2O (out of H2O2) at 3.71 Å, CHO2 (out of CH2O2) at 3.87 Å, CHO2 (out of CH2O2) at 4.15 Å, half a plane of H2O2 at 4.33 Å and C at 4.68 Å beneath it as cut", "half a plane of H2O2, with H (out of CH2O2) at 0.16 Å, H (out of CH2O2) at 0.38 Å, O (out of H2O2) at 0.63 Å, CHO (out of CHO2) at 1.16 Å, HO2 (out of H2O2) at 1.42 Å, HO at 1.72 Å, HO2 (out of CHO2) at 1.90 Å, C at 2.14 Å, CH (out of CHO2) at 2.35 Å, Gd at 2.73 Å, HO2 (out of H2O2) at 2.87 Å, O at 2.99 Å, CO (out of CHO2) at 3.14 Å, C at 3.32 Å, H2O (out of H2O2) at 3.67 Å, CHO2 (out of CH2O2) at 3.83 Å, CHO2 (out of CH2O2) at 4.11 Å, HO2 (out of H2O2) at 4.27 Å and C at 4.64 Å beneath it as cut"]}, "method": {"name": "r²SCAN+rVV10 on a slab", "program": "dft"}, "notes": ["The cut isn't flat, but goes round some atoms.", "The cut breaks 1.3 Gd–O (2.44 to 2.46 Å) bonds per nm², besides 13.5 H···O (1.57 to 1.93 Å) hydrogen bonds, for the two new faces together.", "The slab's two sides differ, so its energy and stress are their means, and any pair of numbers is in the order of the terminations.", "The slab is bare and stoichiometric. A learned potential (PET-OMat, with Tb for Gd) chose its cut.", "The remaining notes are on the crystal's structure and ground state.", "The gap in r²SCAN+rVV10 is typically 20 to 30% too narrow, by our tests.", "r²SCAN+rVV10 can choose the wrong magnetic order, or give one to a crystal that really has none."], "caution": "Some of these results are doubtful; see the notes after them.", "structure": {"cell": {"a": 9.603, "c": 20.414}, "sites": [["Gd", "6c", 0, 0, 0.2322], ["H", "18f", 0.0282, 0.835, 0.6447], ["H", "18f", 0.0707, 0.5646, 0.7907], ["H", "18f", 0.0868, 0.8424, 0.8704], ["C", "9d", 0.4648, 0, 0], ["C", "18f", 0.0221, 0.3785, 0.0604], ["O", "18f", 0.0133, 0.8317, 0.151], ["O", "18f", 0.0377, 0.2702, 0.7613], ["O", "18f", 0.058, 0.4903, 0.2641], ["O", "18f", 0.0541, 0.856, 0.3193]], "relaxed_in": "r²SCAN+rVV10", "starting_structure": "a measured one from the Crystallography Open Database", "slab": {"atoms": 265, "thickness_A": 18.3, "surface_cell": {"a": 9.6, "b": 16.17, "gamma": 72.7}}}, "values": {"mean_surface_energy_J_per_m2": null, "ionisation_energy_eV": null, "electron_affinity_eV": null}, "ground_state": {"method": "r²SCAN+rVV10", "program": "dft", "energy_above_hull_meV_per_atom": 65, "magnetic_order": "ferromagnetic", "kind_of_order_is_decided_in_this_method": false}, "notes_on_the_results": {"notes": ["As cut, the slab has an electric field inside, from a polar cut or from charge that passes between its sides, and it wasn't relaxed. Another termination of this face needn't have one. Such a field tilts a slab's levels, and makes its energy depend on its thickness. So its figures are unreliable, and none is given as a value.", "The remaining notes are on the crystal's structure and ground state.", "The magnetic order is undecided, since the lowest states are too close to rank with confidence.", "The gap depends on the order: in r²SCAN+rVV10 and on the same k-points, another state, with opposed spins and no net moment, has a gap that is 0.06 eV wider."], "on_the_method": {"known_error": "None applies, since it gives no value."}}, "run_times": {"this_property": ["The learned potential PET-OMat, first guess at the structure, which DFT may not use (53 atoms): 14 s on 4 vCPUs (Intel Xeon).", "The learned potential PET-OMat, screening and relaxations of candidate slabs, 6 runs: from 8 s (at most 96 atoms) to 17 min (at most 200 atoms, 8 faces) on 16 vCPUs, summing to 36 min.", "r²SCAN+rVV10 single point, 22 runs (spin-polarised): from 19 s (106 atoms, 4 k-points, cell with vacuum) to 18 min (159 atoms, 42 k-points, cell with vacuum) on 16 vCPUs, summing to 81 min.", "r²SCAN+rVV10 single point (265 atoms, 24 k-points, spin-polarised, cell with vacuum): 33 min on 32 vCPUs (Intel Xeon).", "r²SCAN+rVV10 relaxation in a fixed cell, 8 runs (spin-polarised, cell with vacuum): from 52 s (106 atoms, 4 k-points, 9 steps) to 26 min (159 atoms, 2 k-points, 39 steps) on 16 vCPUs, summing to 51 min.", "r²SCAN+rVV10 single point with band energies, 5 runs (spin-polarised): from 9 s (53 atoms, 16 k-points, bands at 1 k-point) to 14 min (265 atoms, 6 k-points, bands at 14 k-points, cell with vacuum) on 16 vCPUs, summing to 25 min.", "HSE06 single point with band energies (53 atoms, 16 k-points, bands at 2 k-points, spin-polarised): 3.5 min on 16 vCPUs (Intel Xeon).", "HSE06 single point, 3 runs (106 atoms, 4 k-points, spin-polarised, cell with vacuum): 2.9 to 3.8 min each on 16 vCPUs (AMD EPYC), summing to 10 min.", "Together these used 73 vCPU-hours.", "These runs were for 6 cuts of its faces together."]}}